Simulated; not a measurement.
{"formula": "URh6In", "space_group": "P4/mmm", "property": "electric field gradients and quadrupole couplings", "method": {"name": "r²SCAN", "program": "dft", "known_error": "In our tests on 74 crystals, 83 quadrupole couplings of various elements lay typically 10% from the measured ones, and within 25% four times in five, though small ones can be far off."}, "notes": ["The gradients are for atoms at rest. Vzz is the tensor's principal value of largest size. A coupling is the size of eQVzz/h, for the isotope's tabulated quadrupole moment Q (Stone, IAEA, INDC(NDS)-0833, 2021). A site's number counts its element's sites in the structure's order.", "Spin–orbit coupling is left out, which can move the gradients at and beside U and In. In our tests it moved some heavy elements' by next to nothing, and Bi's in Bi₂Se₃ by over half.", "The remaining notes are on the crystal's structure and ground state.", "DFT can miss strong correlation in the 5f bands of uranium, so the real states at the Fermi level may be quite different."], "caution": "Some of these results are doubtful; see the notes after them.", "values": {"sites": {"U": {"Vzz_1e21_V_per_m2": null}, "Rh1": {"Vzz_1e21_V_per_m2": 15.1, "asymmetry": 0.05}, "Rh2": {"Vzz_1e21_V_per_m2": -6.8, "asymmetry": 0.14}, "In": {"Vzz_1e21_V_per_m2": 2.77, "asymmetry": 0.0, "Vzz_axis": "along c", "isotope": "115In", "quadrupole_coupling_size_MHz": 51.7, "highest_NQR_line_MHz": 8.62}}}, "structure": {"cell": {"a": 5.586, "c": 3.965}, "sites": [["U", "1a", 0, 0, 0], ["Rh", "2f", 0, 0.5, 0], ["Rh", "4k", 0.245, 0.245, 0.5], ["In", "1c", 0.5, 0.5, 0]], "relaxed_in": "r²SCAN", "starting_structure": "a calculated one from the Alexandria database"}, "ground_state": {"method": "r²SCAN", "program": "dft", "energy_above_hull_meV_per_atom": 0, "magnetic_order": "none"}, "notes_on_the_results": {"notes": ["In 10²¹ V/m², Vzz comes out as −12.2 (asymmetry 0.00) at U. That isn't given as a value, since the f shell may be partly filled, and this calculation can't be relied on for which of its orbitals are filled.", "By Löwdin's projections, In's p orbital along the axis of Vzz holds 0.70 electrons, and the two across it 0.72 each on average. These counts move charge from anions to cations, so they compare only between sites with like neighbours, and to about 0.03 electron. In our tests an imbalance of under 0.2 electron followed the gradient poorly.", "At Rh1 and Rh2, a coarser mesh of k-points may change the gradient by up to a quarter, or by 0.04 × 10²¹ V/m² where it is small."]}, "run_times": {"this_property": ["r²SCAN single point with electric field gradients (8 atoms, 3,146 k-points): 34 s on 16 vCPUs (Intel Xeon).", "r²SCAN single point with electric field gradients (8 atoms, 1,408 k-points): 82 s on 4 vCPUs (Intel Xeon).", "r²SCAN single point (8 atoms, 700 k-points): 38 s on 4 vCPUs (Intel Xeon).", "Together these used 17 vCPU-minutes."]}}